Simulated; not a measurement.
{"formula": "RbCaLaCl6", "space_group": "P-31c", "property": "band gap", "method": {"name": "HSE06, without phonons or spin–orbit coupling, but for the values that name the coupling", "program": "dft"}, "notes": ["HSE06's band edges were sought on its k-mesh, at points where the ground state's bands lie at or near their edges, and where its own levels pointed to a narrower gap. So a place that symmetry doesn't fix is usually taken from those bands, and is only rough.", "Coordinates of k are in the reciprocal axes of the conventional cell."], "structure": {"cell": {"a": 7.283, "c": 13.243}, "sites": [["Rb", "2b", 0, 0, 0], ["Ca", "2c", "1/3", "2/3", 0.25], ["La", "2d", "2/3", "1/3", 0.25], ["Cl", "12i", 0.0067, 0.3775, 0.1338]], "relaxed_in": "r²SCAN+rVV10", "starting_structure": "a calculated one from the Alexandria database"}, "values": {"band_gap_eV": 6.76, "gap_type": "indirect", "valence_top_at": "near k = (0.28, 0, 0)", "conduction_bottom_at": "M", "least_direct_gap_eV": 6.79, "least_direct_gap_at": "near k = (0.67, −0.33, 0.18)", "band_gap_with_spin_orbit_eV": 6.68}, "ground_state": {"method": "r²SCAN+rVV10", "program": "dft", "energy_above_hull_meV_per_atom": 74, "band_gap_eV": 5.31, "magnetic_order": "none"}, "notes_on_the_results": {"notes": ["At their nearest, the two edges' k-points lie 0.22 Å⁻¹ apart.", "The gap with spin–orbit coupling is HSE06's, less the 0.08 eV that the coupling takes from the gap in r²SCAN on this structure."], "on_the_method": {"known_error": "In our tests on 19 halides to which it gave over 6 eV, HSE06 was 2 eV narrower than the measured gap on average."}}, "run_times": {"this_property": ["HSE06 single point with band energies (18 atoms, 12 k-points, bands at 4 k-points): 28 s on 16 vCPUs (AMD EPYC).", "r²SCAN single point, 2 runs (18 atoms): 13 s (32 k-points) and 27 s (75 k-points) on 4 vCPUs.", "r²SCAN single point with band energies, 2 runs (18 atoms, 32 k-points): 9 s (bands at 26 k-points) and 12 s (bands at 27 k-points) on 16 vCPUs (AMD EPYC).", "r²SCAN+SOC single point with band energies (18 atoms, 32 k-points, with a search for the band edges over many further k-points): 17 s on 16 vCPUs (AMD EPYC).", "Together these used 20 vCPU-minutes.", "Of these, the runs added for a study of the band edges with spin–orbit coupling (methods run: r²SCAN, r²SCAN+SOC) used 13 vCPU-minutes.", "A calculation may also rest on runs that weren't added for it."]}}